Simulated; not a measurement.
{"formula": "Na2Se2", "space_group": "P6_3/mmc", "property": "spin–orbit splittings at the band edges", "method": {"name": "r²SCAN with spin–orbit coupling", "program": "dft", "known_error": "In our tests on 11 semiconductors with no atom heavier than tellurium, r²SCAN's split-off energies were typically 5% under the measured ones (in Carrier and Wei, arXiv:cond-mat/0403409), while its gaps are usually too narrow, and its spin splittings have had only one test against measurement (Sakano et al., arXiv:1205.3005)."}, "notes": ["The bands, and so the gap, were made self-consistent with spin–orbit coupling, with no atom moved.", "The crystal has an inversion, which with time reversal keeps every level twofold, so no band's spins are split."], "caution": "The crystal's structure or ground state is in some doubt; see the notes after the results.", "structure": {"cell": {"a": 4.626, "c": 10.668}, "sites": [["Na", "2a", 0, 0, 0], ["Na", "2c", "1/3", "2/3", 0.25], ["Se", "4f", "1/3", "2/3", 0.6354]], "relaxed_in": "r²SCAN+rVV10", "starting_structure": "a calculated one from the Materials Project"}, "values": {"r²SCAN_gap_without_the_coupling_eV": 0.84, "r²SCAN_gap_with_the_coupling_eV": 0.71, "valence_top_at": "Γ", "conduction_bottom_at": "Γ", "valence_spin_splitting_meV": 0, "valence_spin_splitting_coefficient_α_eV_Å": 0, "conduction_spin_splitting_meV": 0, "conduction_spin_splitting_coefficient_α_eV_Å": 0}, "ground_state": {"method": "r²SCAN+rVV10", "program": "dft", "energy_above_hull_meV_per_atom": 0, "magnetic_order": "none"}, "notes_on_the_results": {"notes": ["Without the coupling, neither edge is a threefold level that lies clear of the other bands, so no split-off energy is given.", "The remaining notes are on the crystal's structure and ground state.", "Only estimates put some other structures of this formula higher, so one may still be lower. They rest partly on a stored DFT result in the DFT code's r²SCAN, shifted by a fit to the scale of the DFT code's r²SCAN+rVV10, and partly on a structure that a learned potential relaxed, and DFT didn't.", "At its size, the gap in r²SCAN+rVV10 is typically 20 to 40% too narrow, by our tests, and can be under half the real one."]}, "run_times": {"this_property": ["r²SCAN single point, 2 runs (8 atoms): 5 s (75 k-points) and 6 s (256 k-points) on 4 vCPUs (AMD EPYC).", "r²SCAN single point with band energies, 2 runs (8 atoms, 147 k-points): 6 s (bands at 3 k-points) and 8 s (bands at 71 k-points) on 4 vCPUs (AMD EPYC).", "r²SCAN+SOC single point with band energies (8 atoms, 108 k-points, with a search for the band edges over many further k-points): 8 s on 16 vCPUs (AMD EPYC).", "Together these used 3.8 vCPU-minutes."]}}